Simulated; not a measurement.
{"formula": "MgNbRuAl", "space_group": "F-43m", "property": "relaxed structure and formation energy", "method": {"name": "r²SCAN", "program": "dft", "known_error": "On alloys and other crystals with few anions or none in our tests, it missed measured formation enthalpies by 0.05 eV per atom and volumes by 1.5% on average. Its competing phases and elements may have used any of our builds. Put on one zero, their energies agreed within 0.13 meV per atom in nine of ten, but about one magnetic run in fifty ended in another state."}, "notes": ["A learned potential took the relaxation's first steps, and DFT finished it. No distortion of lower symmetry was looked for, except any that an order of spins or orbitals brings, so the crystal may be unstable against one.", "The hull is built from a list of measured and predicted phases of these elements, in the same method. Most of those were relaxed by a learned potential and then loosely by DFT, which in a few left the potential's cell as it was.", "In our tests the cohesive energies of 22 transition metals missed by 0.4 eV per atom on average, and a compound carries its elements' errors in proportion.", "Our list of phases has no other structure of this formula, so none was compared.", "In an intermetallic compound, boride, carbide or silicide of a transition metal, the gap in r²SCAN can be too wide as well as too narrow."], "caution": "Some of these results are doubtful; see the notes after them.", "structure": {"cell": {"a": 6.279}, "sites": [["Mg", "4a", 0, 0, 0], ["Nb", "4c", 0.25, 0.25, 0.25], ["Ru", "4b", 0.5, 0.5, 0.5], ["Al", "4d", 0.75, 0.75, 0.75]], "relaxed_in": "r²SCAN", "before_relaxation": {"source": "a calculated one from the Open Quantum Materials Database", "space_group": "F-43m", "cell": {"a": 6.316}, "sites": [["Mg", "4a", 0, 0, 0], ["Nb", "4c", 0.25, 0.25, 0.25], ["Ru", "4b", 0.5, 0.5, 0.5], ["Al", "4d", 0.75, 0.75, 0.75]]}}, "values": {"formation_energy_eV_per_atom": -0.374, "energy_above_hull_meV_per_atom": 103, "cohesive_energy_eV_per_atom": 4.88, "band_gap_eV": 0.51, "gap_is_direct": false, "least_direct_gap_eV": 1.26, "density_g_per_cm3": 6.58, "volume_Å3_per_atom": 15.48, "magnetic_order": "none", "dimensions_of_bonding": 3, "is_polar": false, "nearest_neighbours_Å": {"Mg–Al": 2.72, "Mg–Nb": 2.72, "Nb–Ru": 2.72}, "neighbours": {"Mg": "4 Nb at 2.72 Å, 4 Al at 2.72 Å and 6 Ru at 3.14 Å", "Nb": "4 Ru at 2.72 Å, 4 Mg at 2.72 Å and 6 Al at 3.14 Å", "Ru": "4 Nb at 2.72 Å, 4 Al at 2.72 Å and 6 Mg at 3.14 Å", "Al": "4 Mg at 2.72 Å, 4 Ru at 2.72 Å and 6 Nb at 3.14 Å"}, "lowest_mixture_of_other_formulas": [{"formula": "Ru2NbAl", "space_group": "Fm-3m", "share_of_atoms": 0.429, "formation_energy_eV_per_atom": -0.749, "structure_is_from": "the Materials Project"}, {"formula": "Mg", "share_of_atoms": 0.25}, {"formula": "Nb2Al", "space_group": "P4_2/mnm", "share_of_atoms": 0.214, "formation_energy_eV_per_atom": -0.349, "structure_is_from": "the Materials Project"}, {"formula": "RuAl2", "space_group": "Fddd", "share_of_atoms": 0.107, "formation_energy_eV_per_atom": -0.769, "structure_is_from": "the Materials Project"}], "energy_above_that_mixture_meV_per_atom": 103}, "notes_on_the_results": {"notes": ["With a gap as narrow as this crystal's, r²SCAN can put the wrong valley lowest, as it does in Ge.", "The formation energy is relative to hcp Mg, bcc Nb, hcp Ru and fcc Al.", "No moments survive from a start with parallel spins.", "The band gap is indirect, from W to X. The least direct gap lies at X."]}, "run_times": {"relaxation_and_ground_state": ["The learned potential PET-MAD, first guess at the structure, which DFT may not use (4 atoms): 14 s on 4 vCPUs (AMD EPYC).", "r²SCAN single point, 2 runs (4 atoms): 5 s (5×5×5 k-mesh, spin-polarised) and 6 s (9×9×9 k-mesh) on 4 vCPUs (AMD EPYC).", "r²SCAN relaxation (4 atoms, 5×5×5 k-mesh, 4 steps): 6 s on 4 vCPUs (AMD EPYC).", "r²SCAN single point with band energies, 2 runs (4 atoms, 7×7×7 k-mesh): 4 s (bands at 9 k-points) and 7 s (bands at 74 k-points) on 4 vCPUs (AMD EPYC).", "Together these used 2.8 vCPU-minutes."]}}